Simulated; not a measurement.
{"formula": "CaPtCd", "space_group": "Pnma", "property": "Bader charges", "method": {"name": "r²SCAN, with Bader's analysis of the density", "program": "our DFT code", "known_error": "In our tests on over 100 crystals, our DFT code's and VASP's mean charges of an element differed by 0.01 e in the median, and by about 0.3 e at most, in perchlorates, where our DFT code's match a calculation with all the electrons."}, "notes": ["A Bader charge is not an oxidation state: in a salt it's usually smaller, and in an alloy it also counts how the atoms share the space.", "Our own script averages the atoms' charges, and gives any maximum of the density on a bond between two like atoms of a non-metal or metalloid to those atoms.", "Electrons between the atoms, as in an electride, count as an atom's unless the density has a maximum there.", "The values leave out spin–orbit coupling."], "values": {"mean_charges_e": {"Ca": 1.4, "Pt": -1.5, "Cd": 0.09}, "mean_basin_volumes_Å3": {"Ca": 13.9, "Pt": 30.8, "Cd": 21.6}}, "structure": {"cell": {"a": 7.241, "b": 4.298, "c": 8.513}, "sites": [["Ca", "4c", 0.0348, 0.25, 0.1772], ["Pt", "4c", 0.2586, 0.25, 0.8723], ["Cd", "4c", 0.142, 0.25, 0.5633]], "relaxed_in": "r²SCAN", "starting_structure": "a calculated one from the Materials Project"}, "ground_state": {"method": "r²SCAN", "program": "our DFT code", "energy_above_hull_meV_per_atom": 0, "magnetic_order": "none"}, "run_times": {"this_property": ["Our DFT code, r²SCAN single point with Bader charges (12 atoms, 320 k-points): 45 s on 4 vCPUs (AMD EPYC)."]}}